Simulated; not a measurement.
{"material": "amorphous Al₀.₆Ge₀.₄O₁.₇ on Si", "family": "amorphous insulators on silicon, germanium and other cubic channels", "design": {"channel": "Si", "host": "Al", "guest": "Ge", "share": 0.4, "nitrogen": 0}, "what": "one periodic stack of amorphous Al₀.₆Ge₀.₄O₁.₇ and Si(001), with two interfaces", "formula": "Al30Ge20O101Si88", "method": "A stack is periodic, with two abrupt interfaces on Si(001), and has no native oxide, interlayer, hydrogen or fixed charge. The insulator has just enough extra anions to take the electrons of the faces' cut bonds. The insulator was melted and quenched between the faces by the learned potential PET-MAD, with every mass set to 25 u, under restraints that keep the channel whole, its back bonds free of anions, the anions apart and the film unpolarised. Then r²SCAN relaxed it for up to about eight steps at one k-point, with the channel's inner planes held, and lined up the two sides by the potentials at their atoms. The insulator's edges are medians over 6 cells of the glass alone, which PET-MAD quenched and r²SCAN relaxed. They are from PBE0 with 1/ε∞ of exact exchange, in one snapshot of PET-MAD's zero-point and 300 K vibrations. The channel's edges are HSE06's at r²SCAN's lattice, with the valence edge raised as spin–orbit coupling raises r²SCAN's. The code is our DFT code, but for the channel's lattice and spin–orbit shift and the glass's ε∞, which are VASP's.", "check_against_measurements": {"summary": "This method failed its check, against internal photoemission from one group on 12 channels and photoemission from seven groups on silicon. Between channels, a change in the insulator's conduction edge over the channel's valence edge was 0.68 eV off (root mean square), where 0.5 was allowed and predicting no change gives 0.70. A change of insulator was 0.69 eV off for electrons, against 0.64, and 0.87 for holes, against 0.92. Without silica, both were about twice as far off as predicting no change. Against internal photoemission, the conduction edges of insulators other than silica lay 0.5 eV too low on silicon, on average, and 0.5 eV too high on germanium. Barriers for holes were 0.7 eV too high on average, and Al₂O₃'s and HfO₂'s on silicon 0.9 to 2.3 eV too high. Nine of the alloy channels weren't compared, SiGe among them. The channel's gap, which the barrier for electrons subtracts, is unchecked, as are the density, the permittivity and the bonds.", "properties": {}}, "caveats": ["The potential feels no long-range field, and it sets where the ions near the interface end up, and so the interface's dipole. Melting eight pairs again in r²SCAN moved their mean barriers by up to 0.7 eV, and the standard errors leave that out.", "A stack has a gap if r²SCAN gives it over 0.3 eV at its one k-point. The others are averaged in, and the mean is unsound if they are the majority.", "By our own rule, a cell is partly crystallised if its cations' strongest Bragg peak is over half a perfect crystal's. Glassy ones have 0.15 to 0.4 of it, and some lie between.", "The hybrid's gaps of these glasses can miss those of real films by about 2 eV either way. Silica's is 9.9 eV against a measured 8.9 (Afanas'ev and Stesmans, 2000)."], "why_null": "On silicon, melts by this potential put the conduction edges of Al₂O₃, AlN and ZrO₂ 0.9 to 1.7 eV below those from internal photoemission, so such melts' barriers are left null where the cations are mostly Al or mostly Zr.", "against_photoemission": "This very pair wasn't compared. In the check's Al₂O₃ on Si, the insulator's conduction edge over the channel's valence edge is 1.37 eV below the median of 4 series of measurements (whose values span 0.6 eV), and the barrier for holes is 1.87 eV above the median of 6 series of measurements (whose values span 1.0 eV). This design may miss by another amount.", "this_stack": {"electron_barrier_ev": null, "hole_barrier_ev": null, "r2scan_gap_at_one_k_point_ev": 0.195}, "mean_of_all_stacks": {"electron_barrier_ev": null, "hole_barrier_ev": null, "percent_with_a_gap": 0.0}, "partly_crystallised": false, "strongest_bragg_peak_of_the_cations": 0.196, "mean_atom_of_the_channel_faces": {"bonds_to_insulator_anions": 2.062, "bonds_to_insulator_cations": 0.0, "bonds_along_the_face": 0.0, "share_with_under_four_bonds": 0.0}, "largest_force_left_ev_angstrom": 0.073, "quench_ps": 13.8, "structure_from_learned_potential": {"lattice_angstrom": [[10.88, 0.0, 0.0], [0.0, 10.88, 0.0], [0.0, 0.0, 33.132]], "sites_fractional": [["Si", 0.0128, 0.0014, 0.4071], ["Si", 0.2139, 0.2211, 0.4127], ["Si", 0.9878, 0.4816, 0.4161], ["Si", 0.28, 0.7674, 0.4049], ["Si", 0.465, 0.9928, 0.4152], ["Si", 0.7755, 0.2768, 0.4096], ["Si", 0.5274, 0.5219, 0.4077], ["Si", 0.7228, 0.7409, 0.4167], ["Si", 0.1246, 0.3777, 0.3711], ["Si", 0.3685, 0.1299, 0.37], ["Si", 0.1314, 0.8733, 0.366], ["Si", 0.3872, 0.6266, 0.3653], ["Si", 0.6338, 0.3794, 0.3675], ["Si", 0.8747, 0.124, 0.3692], ["Si", 0.6202, 0.8847, 0.3734], ["Si", 0.8759, 0.6314, 0.3753], ["Si", 0.001, 0.2515, 0.3289], ["Si", 0.2528, 0.0031, 0.327], ["Si", 0.9988, 0.7474, 0.3296], ["Si", 0.2514, 0.5001, 0.3292], ["Si", 0.5009, 0.2519, 0.3297], ["Si", 0.7471, 0.0007, 0.3296], ["Si", 0.5079, 0.7582, 0.3276], ["Si", 0.7578, 0.5077, 0.3289], ["Si", 0.125, 0.125, 0.2873], ["Si", 0.375, 0.375, 0.2873], ["Si", 0.125, 0.625, 0.2873], ["Si", 0.375, 0.875, 0.2873], ["Si", 0.625, 0.125, 0.2873], ["Si", 0.875, 0.375, 0.2873], ["Si", 0.625, 0.625, 0.2873], ["Si", 0.875, 0.875, 0.2873], ["Si", 0.0, 0.0, 0.2463], ["Si", 0.25, 0.25, 0.2463], ["Si", 0.0, 0.5, 0.2463], ["Si", 0.25, 0.75, 0.2463], ["Si", 0.5, 0.0, 0.2463], ["Si", 0.75, 0.25, 0.2463], ["Si", 0.5, 0.5, 0.2463], ["Si", 0.75, 0.75, 0.2463], ["Si", 0.125, 0.375, 0.2052], ["Si", 0.375, 0.125, 0.2052], ["Si", 0.125, 0.875, 0.2052], ["Si", 0.375, 0.625, 0.2052], ["Si", 0.625, 0.375, 0.2052], ["Si", 0.875, 0.125, 0.2052], ["Si", 0.625, 0.875, 0.2052], ["Si", 0.875, 0.625, 0.2052], ["Si", 0.0, 0.25, 0.1642], ["Si", 0.25, 0.0, 0.1642], ["Si", 0.0, 0.75, 0.1642], ["Si", 0.25, 0.5, 0.1642], ["Si", 0.5, 0.25, 0.1642], ["Si", 0.75, 0.0, 0.1642], ["Si", 0.5, 0.75, 0.1642], ["Si", 0.75, 0.5, 0.1642], ["Si", 0.125, 0.125, 0.1231], ["Si", 0.375, 0.375, 0.1231], ["Si", 0.125, 0.625, 0.1231], ["Si", 0.375, 0.875, 0.1231], ["Si", 0.625, 0.125, 0.1231], ["Si", 0.875, 0.375, 0.1231], ["Si", 0.625, 0.625, 0.1231], ["Si", 0.875, 0.875, 0.1231], ["Si", 0.9959, 0.008, 0.0819], ["Si", 0.2515, 0.2435, 0.081], ["Si", 0.0001, 0.501, 0.08], ["Si", 0.2533, 0.7441, 0.0823], ["Si", 0.5003, 0.9987, 0.0804], ["Si", 0.7467, 0.2545, 0.0818], ["Si", 0.5002, 0.5018, 0.0806], ["Si", 0.7508, 0.7486, 0.0805], ["Si", 0.1204, 0.3653, 0.0407], ["Si", 0.3786, 0.122, 0.0374], ["Si", 0.1248, 0.873, 0.0468], ["Si", 0.3694, 0.6201, 0.0378], ["Si", 0.6351, 0.3855, 0.0389], ["Si", 0.8721, 0.1397, 0.0393], ["Si", 0.6209, 0.8698, 0.0387], ["Si", 0.8787, 0.6284, 0.0371], ["Si", 0.9705, 0.287, 0.9928], ["Si", 0.2352, 0.9918, 0.0017], ["Si", 0.9894, 0.7832, 0.9998], ["Si", 0.2625, 0.4627, 0.9986], ["Si", 0.4909, 0.2768, 0.9996], ["Si", 0.7692, 0.9856, 0.0027], ["Si", 0.5202, 0.7174, 0.9958], ["Si", 0.7468, 0.5215, 0.991], ["O", 0.1653, 0.0004, 0.4857], ["O", 0.2762, 0.9023, 0.9662], ["O", 0.8651, 0.0767, 0.4869], ["Al", 0.884, 0.6231, 0.6846], ["Al", 0.4793, 0.126, 0.5055], ["O", 0.9956, 0.2315, 0.9478], ["Ge", 0.0725, 0.7131, 0.905], ["O", 0.8871, 0.8927, 0.9982], ["O", 0.9706, 0.8545, 0.5195], ["O", 0.6055, 0.5722, 0.6006], ["Al", 0.9562, 0.3463, 0.8453], ["Ge", 0.655, 0.4693, 0.6402], ["Al", 0.6314, 0.9689, 0.5559], ["O", 0.401, 0.708, 0.5727], ["O", 0.6562, 0.3489, 0.5985], ["O", 0.0759, 0.1166, 0.7511], ["Al", 0.5953, 0.1158, 0.9289], ["O", 0.5016, 0.3818, 0.7478], ["O", 0.2248, 0.0184, 0.8228], ["O", 0.5731, 0.8081, 0.8509], ["O", 0.8614, 0.5642, 0.734], ["O", 0.9725, 0.4399, 0.8041], ["O", 0.4861, 0.0085, 0.9349], ["O", 0.02, 0.615, 0.6566], ["Ge", 0.7208, 0.84, 0.8301], ["O", 0.5145, 0.4918, 0.6724], ["O", 0.6415, 0.0697, 0.602], ["O", 0.3371, 0.8755, 0.8826], ["O", 0.3237, 0.1328, 0.5264], ["O", 0.8815, 0.3762, 0.4233], ["O", 0.8345, 0.0695, 0.7362], ["O", 0.8941, 0.4072, 0.9744], ["O", 0.7562, 0.806, 0.4578], ["O", 0.473, 0.9689, 0.5402], ["O", 0.8156, 0.8336, 0.8725], ["O", 0.0534, 0.749, 0.9574], ["Al", 0.8543, 0.9121, 0.4849], ["O", 0.3542, 0.7851, 0.8031], ["Al", 0.2112, 0.0436, 0.7356], ["O", 0.4705, 0.7488, 0.9518], ["O", 0.4824, 0.7367, 0.6557], ["O", 0.9333, 0.1981, 0.8202], ["O", 0.6369, 0.1064, 0.5221], ["O", 0.1038, 0.1195, 0.4141], ["O", 0.4623, 0.4458, 0.4434], ["O", 0.0528, 0.5216, 0.4572], ["O", 0.7017, 0.2297, 0.4486], ["Al", 0.4005, 0.8821, 0.9343], ["Ge", 0.3307, 0.0105, 0.5616], ["O", 0.3335, 0.0747, 0.6078], ["Al", 0.8529, 0.9425, 0.7002], ["O", 0.3702, 0.6696, 0.7261], ["O", 0.3265, 0.3853, 0.8964], ["O", 0.2205, 0.8904, 0.5589], ["O", 0.1236, 0.0793, 0.9858], ["Ge", 0.4321, 0.8663, 0.8398], ["Al", 0.7646, 0.2074, 0.705], ["O", 0.1724, 0.0836, 0.901], ["Al", 0.7304, 0.2048, 0.6078], ["O", 0.0055, 0.4167, 0.5918], ["O", 0.8589, 0.7784, 0.7064], ["O", 0.5552, 0.5145, 0.523], ["Al", 0.8773, 0.8217, 0.5627], ["Al", 0.6031, 0.9578, 0.6393], ["O", 0.2895, 0.4911, 0.5028], ["O", 0.633, 0.2143, 0.8049], ["Al", 0.1898, 0.9553, 0.8704], ["Al", 0.8606, 0.4413, 0.7685], ["O", 0.6301, 0.6637, 0.7245], ["O", 0.9327, 0.6208, 0.9018], ["O", 0.7445, 0.801, 0.9409], ["Ge", 0.3655, 0.8146, 0.751], ["Ge", 0.0579, 0.0866, 0.9366], ["Al", 0.581, 0.359, 0.7923], ["Al", 0.1258, 0.8722, 0.5111], ["O", 0.7259, 0.0371, 0.9589], ["O", 0.7626, 0.5385, 0.9406], ["O", 0.5703, 0.2406, 0.9611], ["O", 0.486, 0.0637, 0.4565], ["O", 0.78, 0.7512, 0.7926], ["Al", 0.3604, 0.1142, 0.6567], ["O", 0.47, 0.0272, 0.8283], ["O", 0.7908, 0.5438, 0.6518], ["Ge", 0.5229, 0.7064, 0.6049], ["Al", 0.2492, 0.7239, 0.5624], ["O", 0.3612, 0.267, 0.8225], ["O", 0.221, 0.0979, 0.6843], ["O", 0.7632, 0.3232, 0.5239], ["Ge", 0.4347, 0.3207, 0.8671], ["Ge", 0.9299, 0.065, 0.6227], ["O", 0.7528, 0.8871, 0.5343], ["O", 0.4766, 0.0073, 0.6695], ["Al", 0.7017, 0.4734, 0.8493], ["O", 0.9032, 0.6747, 0.5788], ["O", 0.2453, 0.2466, 0.4588], ["Ge", 0.1539, 0.7155, 0.652], ["O", 0.5036, 0.8963, 0.7464], ["Al", 0.0122, 0.2667, 0.5752], ["O", 0.6243, 0.6267, 0.4235], ["Al", 0.7682, 0.6979, 0.7456], ["Ge", 0.628, 0.1003, 0.8406], ["Ge", 0.5253, 0.3106, 0.7022], ["O", 0.0649, 0.1619, 0.6188], ["O", 0.3439, 0.1129, 0.7558], ["O", 0.8088, 0.1651, 0.6539], ["O", 0.3744, 0.8738, 0.4211], ["O", 0.9571, 0.9133, 0.44], ["Ge", 0.9341, 0.1629, 0.7693], ["O", 0.6944, 0.95, 0.684], ["Ge", 0.0793, 0.1921, 0.6765], ["Al", 0.7926, 0.9438, 0.9156], ["O", 0.3788, 0.3718, 0.9886], ["Al", 0.181, 0.1549, 0.4989], ["O", 0.4981, 0.2957, 0.515], ["O", 0.5348, 0.2027, 0.8818], ["O", 0.5418, 0.4219, 0.8421], ["O", 0.6221, 0.6102, 0.9949], ["Al", 0.6273, 0.3844, 0.5433], ["O", 0.6987, 0.0595, 0.8875], ["O", 0.7093, 0.9889, 0.8107], ["O", 0.233, 0.8857, 0.7344], ["O", 0.6757, 0.3391, 0.6795], ["O", 0.8685, 0.1738, 0.5816], ["O", 0.1871, 0.6141, 0.8914], ["O", 0.9773, 0.0116, 0.6731], ["O", 0.083, 0.2246, 0.5318], ["O", 0.4171, 0.2597, 0.6686], ["Al", 0.9005, 0.4532, 0.9186], ["O", 0.1754, 0.7109, 0.5152], ["O", 0.2323, 0.6811, 0.4396], ["O", 0.8973, 0.9216, 0.6042], ["O", 0.8181, 0.3884, 0.8747], ["Al", 0.1887, 0.4611, 0.9064], ["O", 0.8604, 0.2937, 0.7415], ["O", 0.6985, 0.6192, 0.8673], ["Al", 0.1841, 0.5888, 0.4791], ["Ge", 0.3407, 0.116, 0.8076], ["O", 0.6082, 0.1643, 0.7195], ["O", 0.1818, 0.4809, 0.9589], ["Ge", 0.7763, 0.6868, 0.9067], ["O", 0.9428, 0.9906, 0.9228], ["O", 0.0837, 0.839, 0.8744], ["Al", 0.9984, 0.5705, 0.6007], ["Ge", 0.7587, 0.1857, 0.4974], ["O", 0.718, 0.4515, 0.7953], ["O", 0.1556, 0.6553, 0.5998], ["Ge", 0.5007, 0.6369, 0.6974], ["Al", 0.5638, 0.0073, 0.7153], ["O", 0.0423, 0.3964, 0.8902], ["Ge", 0.4378, 0.4419, 0.4962], ["O", 0.6037, 0.848, 0.5995]]}, "structure_after_r2scan": {"lattice_angstrom": [[10.88, 0.0, 0.0], [0.0, 10.88, 0.0], [0.0, 0.0, 33.132]], "sites_fractional": [["Si", 0.012, 0.9993, 0.4093], ["Si", 0.2121, 0.22, 0.4144], ["Si", 0.9833, 0.4794, 0.417], ["Si", 0.2781, 0.7659, 0.4056], ["Si", 0.4613, 0.9916, 0.4164], ["Si", 0.7708, 0.276, 0.4108], ["Si", 0.5244, 0.5228, 0.4084], ["Si", 0.7199, 0.7399, 0.417], ["Si", 0.1229, 0.3765, 0.3718], ["Si", 0.3673, 0.13, 0.3706], ["Si", 0.1291, 0.8719, 0.3668], ["Si", 0.3847, 0.6259, 0.3653], ["Si", 0.6306, 0.379, 0.3681], ["Si", 0.872, 0.1228, 0.3706], ["Si", 0.618, 0.8847, 0.3736], ["Si", 0.8738, 0.6304, 0.3754], ["Si", 0.9992, 0.2494, 0.3299], ["Si", 0.2512, 0.0019, 0.3281], ["Si", 0.9977, 0.7466, 0.3297], ["Si", 0.2498, 0.4987, 0.3294], ["Si", 0.4998, 0.2511, 0.3298], ["Si", 0.7466, 0.0, 0.3299], ["Si", 0.5064, 0.7573, 0.3282], ["Si", 0.7561, 0.5064, 0.3295], ["Si", 0.125, 0.125, 0.2873], ["Si", 0.375, 0.375, 0.2873], ["Si", 0.125, 0.625, 0.2873], ["Si", 0.375, 0.875, 0.2873], ["Si", 0.625, 0.125, 0.2873], ["Si", 0.875, 0.375, 0.2873], ["Si", 0.625, 0.625, 0.2873], ["Si", 0.875, 0.875, 0.2873], ["Si", 0.0, 0.0, 0.2463], ["Si", 0.25, 0.25, 0.2463], ["Si", 0.0, 0.5, 0.2463], ["Si", 0.25, 0.75, 0.2463], ["Si", 0.5, 0.0, 0.2463], ["Si", 0.75, 0.25, 0.2463], ["Si", 0.5, 0.5, 0.2463], ["Si", 0.75, 0.75, 0.2463], ["Si", 0.125, 0.375, 0.2052], ["Si", 0.375, 0.125, 0.2052], ["Si", 0.125, 0.875, 0.2052], ["Si", 0.375, 0.625, 0.2052], ["Si", 0.625, 0.375, 0.2052], ["Si", 0.875, 0.125, 0.2052], ["Si", 0.625, 0.875, 0.2052], ["Si", 0.875, 0.625, 0.2052], ["Si", 0.0, 0.25, 0.1642], ["Si", 0.25, 0.0, 0.1642], ["Si", 0.0, 0.75, 0.1642], ["Si", 0.25, 0.5, 0.1642], ["Si", 0.5, 0.25, 0.1642], ["Si", 0.75, 0.0, 0.1642], ["Si", 0.5, 0.75, 0.1642], ["Si", 0.75, 0.5, 0.1642], ["Si", 0.125, 0.125, 0.1231], ["Si", 0.375, 0.375, 0.1231], ["Si", 0.125, 0.625, 0.1231], ["Si", 0.375, 0.875, 0.1231], ["Si", 0.625, 0.125, 0.1231], ["Si", 0.875, 0.375, 0.1231], ["Si", 0.625, 0.625, 0.1231], ["Si", 0.875, 0.875, 0.1231], ["Si", 0.997, 0.0056, 0.0826], ["Si", 0.254, 0.2413, 0.0812], ["Si", 0.0027, 0.4985, 0.0808], ["Si", 0.2556, 0.7419, 0.0826], ["Si", 0.5011, 0.997, 0.0805], ["Si", 0.7482, 0.2526, 0.0823], ["Si", 0.5014, 0.5009, 0.0809], ["Si", 0.7519, 0.7461, 0.0811], ["Si", 0.1217, 0.3629, 0.0416], ["Si", 0.3797, 0.1191, 0.0375], ["Si", 0.1255, 0.8699, 0.0481], ["Si", 0.3708, 0.6175, 0.038], ["Si", 0.6357, 0.3827, 0.0405], ["Si", 0.8722, 0.1346, 0.0406], ["Si", 0.6213, 0.8657, 0.04], ["Si", 0.8799, 0.624, 0.039], ["Si", 0.9703, 0.2811, 0.9958], ["Si", 0.236, 0.9869, 0.0028], ["Si", 0.9899, 0.778, 0.0018], ["Si", 0.2651, 0.458, 0.9994], ["Si", 0.4944, 0.2733, 0.0006], ["Si", 0.7699, 0.9795, 0.0043], ["Si", 0.5266, 0.712, 0.9967], ["Si", 0.7532, 0.5128, 0.9925], ["O", 0.1654, 0.0, 0.4885], ["O", 0.2761, 0.8922, 0.9685], ["O", 0.8544, 0.0762, 0.4871], ["Al", 0.8766, 0.6131, 0.6852], ["Al", 0.4712, 0.1262, 0.5066], ["O", 0.9952, 0.2294, 0.9501], ["Ge", 0.0753, 0.7037, 0.9075], ["O", 0.8894, 0.8887, 0.9998], ["O", 0.9636, 0.8569, 0.5225], ["O", 0.5945, 0.5584, 0.6013], ["Al", 0.9551, 0.3344, 0.8462], ["Ge", 0.6454, 0.4579, 0.6416], ["Al", 0.6217, 0.9638, 0.5561], ["O", 0.3842, 0.6982, 0.5799], ["O", 0.6461, 0.3384, 0.5999], ["O", 0.0702, 0.1026, 0.7532], ["Al", 0.5943, 0.1081, 0.9309], ["O", 0.4997, 0.3692, 0.7501], ["O", 0.2247, 0.0084, 0.8255], ["O", 0.5731, 0.7982, 0.8528], ["O", 0.8618, 0.5532, 0.735], ["O", 0.9732, 0.4261, 0.8048], ["O", 0.4829, 0.005, 0.9404], ["O", 0.0095, 0.6066, 0.6558], ["Ge", 0.721, 0.8289, 0.8319], ["O", 0.5075, 0.4843, 0.6742], ["O", 0.6309, 0.058, 0.6035], ["O", 0.3396, 0.8693, 0.8849], ["O", 0.3184, 0.1349, 0.5296], ["O", 0.8776, 0.3742, 0.4245], ["O", 0.8297, 0.0572, 0.7368], ["O", 0.889, 0.4012, 0.9779], ["O", 0.7555, 0.8067, 0.4576], ["O", 0.4637, 0.9642, 0.5402], ["O", 0.8157, 0.8244, 0.8745], ["O", 0.0544, 0.7404, 0.9599], ["Al", 0.8495, 0.912, 0.4863], ["O", 0.3541, 0.7742, 0.8047], ["Al", 0.2061, 0.0331, 0.7368], ["O", 0.4762, 0.7433, 0.9529], ["O", 0.5032, 0.7341, 0.6583], ["O", 0.9281, 0.186, 0.8213], ["O", 0.6275, 0.1064, 0.5242], ["O", 0.1038, 0.1169, 0.4155], ["O", 0.4557, 0.4482, 0.4439], ["O", 0.0466, 0.5208, 0.4582], ["O", 0.6934, 0.2317, 0.4496], ["Al", 0.4014, 0.8759, 0.9367], ["Ge", 0.3228, 0.0059, 0.5623], ["O", 0.3265, 0.0648, 0.6094], ["Al", 0.8478, 0.9314, 0.7002], ["O", 0.3699, 0.6617, 0.7267], ["O", 0.3279, 0.3766, 0.8981], ["O", 0.2127, 0.8852, 0.5604], ["O", 0.1234, 0.0738, 0.9871], ["Ge", 0.4317, 0.8562, 0.8411], ["Al", 0.7599, 0.1967, 0.7056], ["O", 0.173, 0.0776, 0.9033], ["Al", 0.7192, 0.1934, 0.6082], ["O", 0.989, 0.4096, 0.5927], ["O", 0.8531, 0.7676, 0.7078], ["O", 0.5487, 0.5143, 0.5239], ["Al", 0.8646, 0.8175, 0.5634], ["Al", 0.5953, 0.9405, 0.6399], ["O", 0.2848, 0.4944, 0.5042], ["O", 0.6343, 0.2045, 0.8067], ["Al", 0.1908, 0.9479, 0.8732], ["Al", 0.8611, 0.4296, 0.7693], ["O", 0.6275, 0.6463, 0.73], ["O", 0.9355, 0.6117, 0.9042], ["O", 0.7496, 0.7922, 0.9433], ["Ge", 0.3632, 0.8048, 0.7523], ["Ge", 0.0568, 0.0838, 0.9382], ["Al", 0.5827, 0.3488, 0.7937], ["Al", 0.118, 0.8716, 0.5123], ["O", 0.7253, 0.0291, 0.9606], ["O", 0.7636, 0.5304, 0.942], ["O", 0.5741, 0.237, 0.9621], ["O", 0.4801, 0.0626, 0.4578], ["O", 0.7829, 0.7397, 0.7949], ["Al", 0.355, 0.1021, 0.6582], ["O", 0.4697, 0.0168, 0.8293], ["O", 0.7787, 0.5367, 0.6535], ["Ge", 0.5187, 0.6963, 0.606], ["Al", 0.2388, 0.7183, 0.5628], ["O", 0.3591, 0.256, 0.8244], ["O", 0.215, 0.0839, 0.6853], ["O", 0.755, 0.3215, 0.5255], ["Ge", 0.4344, 0.3101, 0.8684], ["Ge", 0.9192, 0.0576, 0.623], ["O", 0.7439, 0.8847, 0.5341], ["O", 0.4714, 0.9956, 0.6707], ["Al", 0.7019, 0.4644, 0.8507], ["O", 0.887, 0.6691, 0.5787], ["O", 0.2426, 0.2463, 0.4607], ["Ge", 0.1523, 0.693, 0.6512], ["O", 0.5015, 0.8865, 0.7478], ["Al", 0.9994, 0.2604, 0.5757], ["O", 0.621, 0.6271, 0.4245], ["Al", 0.7686, 0.6859, 0.7479], ["Ge", 0.627, 0.0892, 0.842], ["Ge", 0.5202, 0.2979, 0.7043], ["O", 0.0552, 0.1527, 0.6187], ["O", 0.3382, 0.1034, 0.7572], ["O", 0.8008, 0.1556, 0.6542], ["O", 0.3713, 0.8726, 0.4221], ["O", 0.9624, 0.913, 0.4438], ["Ge", 0.9278, 0.1499, 0.7703], ["O", 0.6896, 0.9386, 0.6843], ["Ge", 0.0717, 0.1755, 0.6769], ["Al", 0.7928, 0.9361, 0.9173], ["O", 0.3828, 0.3692, 0.99], ["Al", 0.1775, 0.1553, 0.5009], ["O", 0.4905, 0.2958, 0.5153], ["O", 0.5326, 0.1909, 0.8832], ["O", 0.543, 0.4107, 0.8439], ["O", 0.63, 0.6061, 0.9974], ["Al", 0.6188, 0.3833, 0.5446], ["O", 0.694, 0.0468, 0.8894], ["O", 0.7102, 0.9781, 0.8128], ["O", 0.23, 0.8756, 0.7366], ["O", 0.6689, 0.3295, 0.6811], ["O", 0.8579, 0.1651, 0.5819], ["O", 0.1899, 0.6052, 0.8937], ["O", 0.9718, 0.0028, 0.6732], ["O", 0.0746, 0.2218, 0.5329], ["O", 0.4099, 0.2475, 0.6716], ["Al", 0.9012, 0.4439, 0.9197], ["O", 0.1666, 0.7104, 0.5153], ["O", 0.229, 0.6798, 0.4401], ["O", 0.8786, 0.9137, 0.6064], ["O", 0.8183, 0.3789, 0.8761], ["Al", 0.189, 0.451, 0.9074], ["O", 0.8555, 0.2815, 0.7427], ["O", 0.7007, 0.6097, 0.8692], ["Al", 0.1784, 0.5888, 0.4793], ["Ge", 0.3391, 0.1054, 0.8089], ["O", 0.6046, 0.1524, 0.7208], ["O", 0.181, 0.47, 0.9602], ["Ge", 0.7791, 0.6782, 0.9085], ["O", 0.9413, 0.9892, 0.924], ["O", 0.085, 0.8318, 0.8781], ["Al", 0.9831, 0.5644, 0.5999], ["Ge", 0.7483, 0.1851, 0.4982], ["O", 0.7193, 0.4415, 0.7969], ["O", 0.1404, 0.6451, 0.598], ["Ge", 0.5035, 0.6293, 0.6995], ["Al", 0.5611, 0.9956, 0.7158], ["O", 0.0422, 0.387, 0.8911], ["Ge", 0.432, 0.4423, 0.4966], ["O", 0.5962, 0.8378, 0.5978]]}, "definitions": "The barrier for holes is the channel's valence edge less the insulator's, and that for electrons is the insulator's conduction edge less the channel's. By our own rule, the glass's valence edge passes over one filled level for every 20 anions, which in oxides usually puts it 0.2 to 0.7 eV under the highest, and with nitrogen can put it further. Its conduction edge passes over up to as many empty levels that are spread over fewer than ten atoms.", "run_times": ["r²SCAN and HSE06 on the channel's crystal in our DFT code (8 atoms): 26 s on 16 vCPUs (Intel Xeon).", "melt, quench and vibrations of the glass with PET-MAD, 6 runs (116 atoms): 2,377 to 3,209 s each on 4 vCPUs (AMD EPYC).", "r²SCAN relaxation of the glass in our DFT code, 6 runs (116 atoms): 170 to 387 s each on 16 vCPUs (AMD EPYC, Intel Xeon).", "levels of the glass in our DFT code, once with HSE06 and twice with dielectric-dependent PBE0, 6 runs (116 atoms): 204 to 743 s each on 16 vCPUs (AMD EPYC, Intel Xeon).", "melt and quench of the insulator on the channel with PET-MAD, 10 runs (239 atoms): 960 to 1,611 s each on 16 vCPUs (AMD EPYC, Intel Xeon).", "r²SCAN relaxation of the stack in our DFT code, 10 runs (239 atoms): 114 to 438 s each on 16 vCPUs (AMD EPYC, Intel Xeon)."]}